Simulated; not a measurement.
{"formula": "CsYHgSe3", "space_group": "Cmcm", "property": "relaxed structure and ground state", "method": {"name": "LAK", "program": "VASP 6.6.1", "in_general": "The crystal is relaxed with density functional theory in VASP, a plane-wave PAW code, using LAK, a meta-GGA functional, with spin. DFT starts from a learned potential's guess (PET-MAD or PET-OMat) where that lies near the starting structure, and from the starting structure too where the guess goes far. A few collinear magnetic orders are tried wherever a moment survives, and the relaxation keeps the starting symmetry unless such an order lowers it. All this is at 0 K, for perfectly ordered crystals, without zero-point energy, spin–orbit coupling, a Hubbard U or long-range dispersion forces. VASP gives the energies, forces and stresses, and our own optimiser moves the atoms and the cell, with the stress corrected for the finite cutoff."}, "structure": {"cell": {"a": 4.35, "b": 16.193, "c": 11.286}, "sites": [["Cs", "4c", 0, 0.2621, 0.25], ["Y", "4a", 0, 0, 0], ["Hg", "4c", 0, 0.5569, 0.25], ["Se", "4c", 0, 0.9452, 0.25], ["Se", "8f", 0, 0.3797, 0.5377]], "relaxed_in": "LAK", "starting_structure": "a measured one from the Crystallography Open Database", "before_relaxation": {"space_group": "Cmcm", "cell": {"a": 4.223, "b": 15.839, "c": 10.997}, "sites": [["Cs", "4c", 0, 0.2563, 0.25], ["Y", "4a", 0, 0, 0], ["Hg", "4c", 0, 0.5472, 0.25], ["Se", "4c", 0, 0.9399, 0.25], ["Se", "8f", 0, 0.3784, 0.5416]]}}, "values": {"volume_Å3_per_atom": 33.12, "density_g_per_cm3": 5.51, "formation_energy_eV_per_atom": -1.325, "band_gap_eV": 2.04, "least_direct_gap_eV": 2.04, "magnetic_order": "none"}, "measured": ["Measured at 153 K: a = 4.223 Å, b = 15.839 Å and c = 10.997 Å (Mitchell et al., Inorganic Chemistry, 2003; COD 4313795). The relaxed volume is 8.1% larger. In the measured cell, the relaxed fractional coordinates put every atom within 0.16 Å of its measured place."], "notes_on_the_results": {"notes": ["Relaxed CsYHgSe₃: space group Cmcm, 12 atoms in the primitive cell, 33.12 Å³ per atom, 5.51 g/cm³", "Neighbours: Cs has 8 Se (2 at 3.68, 2 at 3.76 and 4 at 3.97 Å) and 2 Hg at 3.97 Å. Y has 6 Se (4 at 2.95 and 2 at 2.96 Å) [YSe₆ octahedron, angles 85 to 95°]. Hg has 4 Se (2 at 2.61 and 2 at 2.83 Å) [HgSe₄ tetrahedron, angles 101 to 134°]. Se1 has 2 Hg at 2.83 Å, 2 Y at 2.96 Å and 2 Cs at 3.68 Å. Se2 has 1 Hg at 2.61 Å, 2 Y at 2.95 Å and 3 Cs (1 at 3.76 and 2 at 3.97 Å). The shortest Y–Hg distance is 3.68 Å.", "Formation energy: −1.325 eV per atom, from bcc Cs (space group Im-3m), hcp Y (space group P6_3/mmc, ferromagnetic in LAK, unlike the real metal), fcc Hg (space group Fm-3m, not its usual form) and trigonal Se (space group P3_121).", "Magnetism: no moments survive from a start with parallel spins.", "Band gap (LAK): 2.04 eV, direct, at Γ."]}, "run_times": {"this_calculation": ["VASP, LAK single point (12 atoms, 20 k-points, spin-polarised, light settings): 5.4 min on 4 vCPUs (AMD EPYC).", "VASP, LAK single point (12 atoms, 81 k-points): 2.0 min on 16 vCPUs (AMD EPYC).", "The learned potential PET-OMat, finite-difference Hessian to precondition DFT's relaxation (12 atoms): 10 s on 4 vCPUs (AMD EPYC).", "VASP, LAK relaxation (12 atoms, 20 k-points, 5 steps): 9.1 min on 16 vCPUs (AMD EPYC).", "VASP, LAK single point with band energies (12 atoms, 24 k-points, bands at 53 k-points): 5.6 min on 16 vCPUs (AMD EPYC).", "Together these used 4.8 vCPU-hours."]}}